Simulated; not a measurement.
{"film": "amorphous In–Ga oxide (In:Ga = 1:5)", "defect": "one added H", "method": "Plane-wave PAW DFT in VASP 6.6.1, with the potentials In_d, Ga_d_GW, Zn, O and H, at 450 eV, in a periodic amorphous cell of about 72 metal atoms, made self-consistent at the one k-point (¼, ¼, ¼). Each run begins with a rough one in PBEsol, which in a charged cell gives a BRMIX warning, as it starts from neutral atoms. Every run is a single point at a structure that r²SCAN relaxed in our DFT code, in a cell that a learned potential had quenched. A defect's structure is a minimum from a search about one site. It needn't be the lowest there, nor its charge the stable one. The cell has one defect for about 100 O, and a uniform background cancels any charge. Its O are matched to the perfect film's by the least movement, which also names any vacant site, and a distance from the defect is from the nearest of that site and its H. r²SCAN and LAK are meta-GGAs, and HSE06 is a screened hybrid. A shift is a core electron's binding energy, as XPS sees it, less its element's mean in the perfect cell. An initial-state shift has no hole, and is that of the depth of r²SCAN's 1s level, for the metals too. A shift with the hole comes from the cost in total energy of taking an electron from one atom's O 1s, In 3d, Ga 2p or Zn 2p shell and out of the cell, while the valence electrons relax, without spin, and the atoms and the other core electrons are held. That cost less the 1s level's depth is set against its mean over eight O, or two atoms of that metal, drawn at random from the perfect cell, and the difference is added to the initial-state shift. A defect's cell is aligned with the perfect one on the levels of the half of the atoms that lie furthest from the defect. The atoms described are any hydroxyl's O, the nearest metal to any H on metal and, where electrons are trapped, the nearby metal or pair of metals whose spheres gain most s electrons in r²SCAN. Beside an H, those must also match the metals that hold the electrons in our DFT code. If that leaves no O or no metal, the most changed one is added, which is that within 4 Å whose 1s level the defect moves most, up or down. In, Ga and Zn count as bonded to O within 2.65, 2.35 and 2.5 Å, and to H within 2.45, 2.2 and 2.25, and H to O within 1.3.", "film's_making": "The film is modelled by 8 cubic, periodic and stoichiometric cells of 180 atoms, with no surface and no hydrogen of their own. A learned potential cooled each from a melt, at 10 K/ps from 1,900 to 700 K, at no pressure. r²SCAN relaxed the cells to zero pressure, though a cube keeps a shear stress of about 1 GPa, and aged them: it put a vacancy (neutral, and +2) or a proton at each O, or a hydride beside each metal atom, relaxed, undid that and relaxed again, and kept any form that was over 0.04 eV lower with no O–O or metal–metal bond. A wider search can still find lower ones. A sputtered or ALD film isn't made so, and its structure may differ.", "known_errors": "An initial-state shift can have the wrong sign beside a defect: in our first 450 or so defects, r²SCAN's hole added 0.4 to 1.0 eV at a hydroxyl, and took 0.3 to 1.0 eV from a metal with trapped electrons, 0.2 ± 0.1 from a hydride's metal and 0.1 ± 0.2 from an O beside a vacancy. Beside a charged defect that was alone, with no free carriers, the shifts would be roughly 0.2 eV higher for each positive charge and lower for each negative one, which can be 100% of them, and that isn't added. The few drawn atoms leave the zero of the shifts with a hole unsure by about 0.04 eV, or 8% of a shift of 0.5 eV. In five defects' cells, a cutoff of 600 eV or four k-points moved r²SCAN's shifts by at most 0.01 eV, or 2% of their mean size. Between gases, such shifts were within about 5% of those of PySCF with all electrons, though each metal had only two or three gases. No larger cell was tried, and no second code has repeated a film.", "lab_check": "Against hydroxyls' measured O 1s shifts in eight crystalline hydroxides and oxyhydroxides, r²SCAN's were 14% (0.16 eV) off on average, mostly too small, which passes our bar of 25%. LAK's and HSE06's were 12% off. In amorphous InGaZnO₄, ZnGa₂O₄ and ZnAl₂O₄, seven separations of O 1s from a metal's line, less the same in that metal's own oxide, were 92% (0.23 eV) off in r²SCAN, which misses that bar, though the sources themselves scatter by 0.1 to 0.3 eV. The shifts of metal–metal bonds in GaSe and InSe had the right sign and were 33% too small, but are too few for a test. No shift at a vacancy or a hydride was checked.", "series": "XPS shifts: added H atoms in amorphous In–Ga oxide (In:Ga = 1:5)", "cell": {"name": "cell 1, site 114", "atoms_with_no_defect": "In12 Ga60 O108", "side_Å": 12.97, "film's_density_g/cm³": 5.5}, "charge": "+1", "hydrogen_is": "a hydroxyl", "atoms_within_4_Å_of_the_defect_or_described_below,_by_their_numbers_in_this_cell,_xyz_in_Å": "H 180: 0.00 0.00 0.00; O 121: -0.40 0.57 0.67; O 131: 0.21 -0.67 -2.16; Ga 19: -0.96 2.26 0.02; Ga 67: 0.10 0.05 2.53; O 132: 1.13 -1.39 1.81; Ga 36: -1.53 -1.08 -1.95; Ga 21: 0.73 1.11 -2.43; O 114: -2.69 -0.57 -0.58; O 149: -0.68 2.07 -1.78; Ga 33: 2.75 -1.00 0.98; O 135: 2.36 1.38 -1.53; O 168: 2.78 -1.31 -0.79; Ga 38: -2.81 -0.83 1.22; O 148: -1.65 -0.68 2.76; O 170: 0.64 1.84 2.72; O 74: 0.26 3.60 0.41; In 10: 1.67 -2.27 -2.45; O 79: 3.29 0.64 1.66; O 99: -2.62 2.58 0.68; O 147: -1.79 -2.90 -1.97; O 86: 0.87 -3.67 -1.14; O 173: -2.50 -2.68 1.53", "atoms": [{"line": "O 1s of atom 121", "is": "a hydroxyl's O", "neighbours_(and_how_many_O_each_metal_has)": "Ga at 1.89 Å (4 O), Ga at 2.00 Å (5 O); H at 0.967 Å", "from_the_defect_Å": 0.97, "in_the_perfect_film": "Ga at 1.85 Å (4 O), Ga at 1.93 Å (5 O), Ga at 1.96 Å (5 O)", "moved_from_there_Å": 0.65, "initial-state_shift_in_r²SCAN_eV": 0.98, "of_which_the_change_from_the_perfect_film_eV": 1.25, "shift_with_the_hole_eV": {"r²SCAN": 1.7, "LAK": 1.82, "HSE06": 1.73}}, {"line": "Ga 2p of atom 38", "is": "the most changed metal within 4 Å", "neighbours": "O at 1.83, 1.83, 1.90 and 1.93 Å; nearest metal Ga at 2.82 Å", "from_the_defect_Å": 3.17, "in_the_perfect_film": "O at 1.89, 1.90, 1.96, 1.97 and 2.05 Å; nearest metal Ga at 2.89 Å", "moved_from_there_Å": 0.31, "initial-state_shift_in_r²SCAN_eV": 0.45, "of_which_the_change_from_the_perfect_film_eV": 0.51, "shift_with_the_hole_eV": {"r²SCAN": 0.5, "LAK": 0.48, "HSE06": 0.55}}], "other_atoms_within_4_Å": {"columns": "the atom (and its neighbours), its distance from the defect in Å, its initial-state shift in r²SCAN, and the change in that from the perfect film, in eV", "rows": ["O 131 (InGa2) 2.27 0.83 0.26", "Ga 19 (4 O) 2.46 0.13 0.27", "Ga 67 (5 O) 2.54 0.01 0.37", "O 132 (Ga3) 2.55 0.35 0.15", "Ga 36 (4 O) 2.70 0.29 0.19", "Ga 21 (4 O) 2.77 0.22 0.10", "O 114 (Ga3) 2.81 0.26 0.46", "O 149 (Ga3) 2.81 0.11 0.09", "Ga 33 (4 O) 3.08 0.08 0.08", "O 135 (Ga3) 3.14 0.41 0.01", "O 168 (InGa2) 3.17 -0.17 0.08", "O 148 (Ga3) 3.29 0.58 0.85", "O 170 (Ga3) 3.35 -0.16 0.18", "O 74 (Ga3) 3.63 0.29 0.08", "In 10 (5 O) 3.74 0.46 0.10", "O 79 (Ga3) 3.74 0.35 0.09", "O 99 (InGa2) 3.74 -0.04 0.30", "O 147 (InGa2) 3.93 0.13 0.24", "O 86 (In3) 3.94 0.10 0.07", "O 173 (Ga3) 3.97 0.53 0.34"]}, "initial-state_shifts_in_r²SCAN_of_the_cell's_107_O_other_than_a_hydroxyl's": {"mean_change_from_the_perfect_film_of_the_14_within_4_Å_eV": 0.23, "greatest_eV": {"here": 0.83, "at_the_same_sites_in_the_perfect_film": 0.75}, "number_over_+0.8_eV": {"here": 1, "at_the_same_sites_in_the_perfect_film": 0}}, "rough_addition_to_the_shifts_beside_the_defect_if_it_were_alone,_with_no_background_or_free_carriers,_as_a_point_charge_in_the_film's_calculated_static_permittivity_eV": 0.22, "mean_seconds_for_one_hole_on_16_vCPUs,_with_the_last_two_starting_from_r²SCAN's_orbitals": {"the start in PBEsol": 339, "r²SCAN": 592, "LAK": 614, "HSE06": 3278}, "run_times": ["r²SCAN ground state, with core levels and field gradients, in VASP, 2 runs (180 to 181 atoms): 590 to 686 s each on 16 vCPUs (AMD EPYC, Intel Xeon).", "single points with a core hole in r²SCAN, then LAK, then HSE06, in VASP, 2 runs (181 atoms): 4,585 to 5,066 s each on 16 vCPUs (AMD EPYC).", "LAK ground state, with core levels and field gradients, in VASP (181 atoms): 731 s on 16 vCPUs (Intel Xeon).", "HSE06 ground state, with core levels and field gradients, in VASP (181 atoms): 2,902 s on 16 vCPUs (Intel Xeon)."]}